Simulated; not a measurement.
{"formula": "CoF2", "space_group": "Pnma", "property": "relaxed structure and formation energy", "method": {"name": "r²SCAN+U (U = 2.3 eV on Co)", "program": "dft", "known_error": "On oxides and halides with a U in our tests, it missed measured formation enthalpies by 0.03 eV per atom and volumes by 1% on average. Its competing phases and elements may have used any of our builds. Put on one zero, their energies agreed within 0.13 meV per atom in nine of ten, but about one magnetic run in fifty ended in another state."}, "notes": ["The hull is built from a list of measured and predicted phases of these elements, in the same method. Most of those were relaxed by a learned potential and then loosely by DFT, which in a few left the potential's cell as it was.", "The energies of the metals with a U, and of O₂, F₂ and Cl₂, each have a shift that is fitted to measured formation enthalpies.", "In our tests on fluorides of Cr and Co, the method favoured the metal's higher valence by about 0.2 eV per metal atom, which bears on the energy above the hull.", "A label such as F1 counts that element's sites, in the structure's order.", "The formation energy is relative to Co's fitted energy and F₂'s fitted energy.", "In our tests on five chlorides and bromides, the gap in r²SCAN with a U was up to 1.5 eV too narrow. We have tested no fluoride, whose gap may be several eV too narrow.", "r²SCAN+U can choose the wrong magnetic order, or give one to a crystal that really has none."], "caution": "Some of these results are doubtful; see the notes after them.", "structure": {"cell": {"a": 9.873, "b": 3.186, "c": 4.593}, "sites": [["Co", "4c", 0.1308, 0.25, 0.0967], ["F", "4c", 0.2586, 0.25, 0.4391], ["F", "4c", 0.486, 0.25, 0.7254]], "relaxed_in": "r²SCAN+U (U = 2.3 eV on Co)", "before_relaxation": {"source": "a calculated one from the Alexandria database", "space_group": "Pnma", "cell": {"a": 10.183, "b": 3.199, "c": 4.825}, "sites": [["Co", "4c", 0.1347, 0.25, 0.0267], ["F", "4c", 0.276, 0.25, 0.3269], ["F", "4c", 0.4638, 0.25, 0.7052]]}}, "values": {"formation_energy_eV_per_atom": -2.321, "energy_above_hull_meV_per_atom": 42, "band_gap_eV": 4.0, "gap_is_direct": false, "least_direct_gap_eV": 4.02, "density_g_per_cm3": 4.46, "volume_Å3_per_atom": 12.04, "magnetic_order": "antiferromagnetic", "kind_of_order_is_decided_in_this_method": true, "net_moment_μB_per_formula_unit": 0.0, "dimensions_of_bonding": 3, "is_polar": false, "nearest_neighbours_Å": {"Co–F": 2.02}, "neighbours": {"Co": "6 F (1 at 2.02, 2 at 2.05 and 3 at 2.06 Å) [CoF₆ octahedron, angles 78 to 102°]", "F1": "3 Co (1 at 2.02 and 2 at 2.06 Å)", "F2": "3 Co (2 at 2.05 and 1 at 2.06 Å)"}, "shortest_distances_of_other_pairs_Å": {"Co–Co": 3.16}, "lowest_mixture_of_other_formulas": [{"formula": "Co2F5", "space_group": "Fdd2", "share_of_atoms": 0.933, "formation_energy_eV_per_atom": -2.141, "structure_is_from": "OQMD"}, {"formula": "Co", "share_of_atoms": 0.067}], "energy_above_that_mixture_meV_per_atom": -323}, "measured": ["Measured on CoF2 (tetragonal, P42/mnm): density 4.46 g/cm³.", "Measured on CoF2 (P42/mnm): density 4.46 g/cm³ (298 K).", "Measured on CoF2 (P42/mnm): formation enthalpy -692 kJ/mol (single crystal, 298 K).", "Measured on CoF2 (P42/mnm): formation enthalpy -157 kcal/mol (298 K).", "Measured on CoF2 (P42/mnm): volume 11.69 Å³/atom (diffraction).", "Measured on CoF2 (P42/mnm): volume 11.68 Å³/atom (diffraction)."], "notes_on_the_results": {"notes": ["DFT reaches this structure both by itself and after a learned potential has taken the relaxation's first steps. No distortion of lower symmetry was looked for, except any that an order of spins or orbitals brings, so the crystal may be unstable against one.", "The crystal's relaxation moved far from the starting structure.", "Through its 6 F, Co shares edges with 4 Co, and corners with 4 Co (Co–F–Co 127°).", "The crystal lies 42 meV per atom above another structure of this formula, a measured one (COD 2103614) in space group P4_2/mnm. That structure has a formation energy of −2.363 eV per atom and 11.7 Å³ per atom, and is listed with 6 atoms in its primitive cell. On its own mesh of k-points, that structure's gap is 3.8 eV in r²SCAN+U (a full calculation may find another magnetic order, and a gap that differs by about 1 eV).", "The lowest calculated mixture of competing phases rests on the fitted energy of Co, with which that metal's compounds are usually off by 0.1 eV for each of its atoms, and seldom by over 0.3. Alloys and other metal-rich compounds of Co are left out in r²SCAN+U, and one of them might lower the mixture.", "Occupations of the d shells' natural orbitals, out of 1 for each spin, with U = 2.3 eV on Co: Co, majority 1.00 × 5 and minority 1.00 × 2, 0.09, 0.08, 0.03.", "The electrons with a U may settle in several states, and this is the lowest that a search found in this cell.", "The band gap is indirect, from a point near k = (0.5, 0.45, 0.02) to a point near k = (0, 0.44, 0.5). The least direct gap lies at a point near k = (0, 0.43, 0.5). Here k is in the reciprocal axes of the conventional cell."]}, "run_times": {"relaxation_and_ground_state": ["The learned potential PET-OMat, first guess at the structure, which DFT may not use (12 atoms): 15 s on 4 vCPUs (AMD EPYC).", "r²SCAN+U single point, 21 runs: from 7 s (12 atoms, 64 k-points, light settings) to 32 s (12 atoms, 270 k-points, spin-polarised) on 4 vCPUs (AMD EPYC), summing to 5.6 min.", "r²SCAN+U single point, 3 runs (spin-polarised): from 8 s (24 atoms, 32 k-points, light settings) to 13 s (12 atoms, 270 k-points) on 16 vCPUs (AMD EPYC), summing to 31 s.", "r²SCAN+U search for the lowest filling of the orbitals, 3 runs (12 atoms, spin-polarised, light settings): from 24 s to 1.9 min (both of those: 30 k-points) on 4 vCPUs (AMD EPYC), summing to 3.8 min.", "r²SCAN+U relaxation, 3 runs (12 atoms, spin-polarised): from 13 s (64 k-points, 8 steps) to 24 s (64 k-points, 9 steps) on 16 vCPUs (AMD EPYC), summing to 57 s.", "r²SCAN+U relaxation (12 atoms, 36 k-points, spin-polarised, 7 steps): 25 s on 4 vCPUs (AMD EPYC).", "r²SCAN+U single point with band energies, 2 runs (12 atoms, 270 k-points, spin-polarised): 13 s (bands at 48 k-points) and 17 s (bands at 131 k-points) on 16 vCPUs (AMD EPYC).", "Together these used 72 vCPU-minutes."]}}